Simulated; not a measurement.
{"formula": "In3GaO6", "space_group": "Ia-3", "property": "a calculation that gave no result", "of": {"calculation": "a search for hops in a learned potential", "settings": {"ion": "O", "by": "interstitial"}}, "method": {"name": "a search for hops in a learned potential, for the crystal as relaxed in r²SCAN", "program": "UPET 0.3.1, and the DFT code"}, "notes": ["The remaining notes are on the crystal's structure and ground state.", "The gap of an oxide of Zn, Cd, In or tetravalent Sn in r²SCAN is often half the real one."], "caution": "The crystal's structure or ground state is in some doubt; see the notes after the results.", "structure": {"cell": {"a": 9.935}, "sites": [["In", "24d", 0.2864, 0, 0.25], ["Ga", "8a", 0, 0, 0], ["O", "48e", 0.0868, 0.1331, 0.6291]], "relaxed_in": "r²SCAN", "starting_structure": "an ordered model of a disordered alloy, made by putting other elements into a structure from the Materials Project or the Crystallography Open Database and relaxing it with the learned potential PET-OMat"}, "ground_state": {"method": "r²SCAN", "program": "dft", "energy_above_hull_meV_per_atom": 39, "magnetic_order": "none"}, "notes_on_the_results": {"notes": ["No barrier is given for interstitial O, since the search in the learned potential failed to reach the saddle of a hop that may decide the barrier, and a second search, in PET-OMat, gave no sound path either. So DFT had no sound path to calculate. The search ran in the learned potential PET-MAD, in a supercell of 80 atoms that repeats every 9.9 Å, with the crystal's lattice held. The interstitial and its saddles were then relaxed again in a cell of 320 atoms (17.2 Å), whose energies are given. The potential has no notion of charge. The interstitial is at (0.14, 0.29, 0.15), with 3 In at 2.09 to 2.34 Å and 1 O at 1.52 Å. Energies are counted from the interstitial's lowest form. The lowest hops are one in which 2 atoms move together, by 3.09 and 0.97 Å, with its saddle at 1.42 eV; one in which 2 atoms move together, by 3.78 and 0.97 Å, at 1.65 eV. Of 27 candidate hops, 3 were followed to a saddle, and 1 of those proved to be several hops in a row. As the potential relaxes them, without DFT, the hops that it followed to a saddle cross the crystal in all three directions at 1.65 eV, which is at best an upper limit. That figure doesn't count as a value. Halfway along, and roughly relaxed by the potential in the smaller cell, 2 hops whose saddles weren't reached lie at 0.03 eV and 0.05 eV. The search broke down there, so that is no result. Their bands had their highest images at 3.76 eV and 8.23 eV when given up, which is no result either. The search was then repeated with PET-OMat as the potential. As the potential relaxes them, without DFT, the hops that it followed to a saddle cross the crystal in all three directions at 0.97 eV, which is at best an upper limit. That figure doesn't count as a value. Halfway along, and roughly relaxed by the potential in the smaller cell, 2 hops whose saddles weren't reached lie at 0.20 eV and 0.33 eV. The search broke down there, so that is no result. Their bands had their highest images at 0.99 eV and 7.44 eV when given up, which is no result either. Every barrier, place, length and energy here, but the perfect crystal's, comes from structures that the learned potential relaxed and DFT didn't. Fixed settings of the search for hops, unless a run says otherwise: BFGS relaxes the defect's forms to 0.015 eV/Å or for 150 steps, whichever comes first. A band starts with 5 to 9 images between its ends, and has springs of 1 eV/Å² and the improved tangent. FIRE moves it to 0.3 eV/Å or for 25 steps, and then, with its top image climbing and looser limits for the others, to 0.04 eV/Å or for 80 steps. A band that passes a resting place is split there. A top image that hasn't settled is then moved on its own, by BFGS. A hop is given up if its ends relax to other places, if over 0.12 eV/Å is left on its top image, or if an atom jumps over 2.2 Å between images. In a larger cell BFGS relaxes each form and saddle to 0.01 eV/Å or for 110 steps, with a saddle kept from moving along its band. Any band still running 120 minutes into the search is stopped, and so is any relaxation at 180 minutes. Within one search, any second potential only recalculates the energies, with no atom moved, and its figures aren't given here.", "The remaining notes are on the crystal's structure and ground state.", "Another structure of this formula, one from Alexandria in space group R-3, lies 19 meV per atom below the crystal."]}, "run_times": {"this_calculation": ["The learned potential PET-MAD, relaxations and nudged elastic bands for an interstitial's hops (81 atoms, at least 3 paths, minima and saddles relaxed again with 321 atoms): 2.0 h on 16 vCPUs (Intel Xeon).", "The learned potential PET-OMat, relaxations and nudged elastic bands for an interstitial's hops (81 atoms, at least 11 paths, minima and saddles relaxed again with 321 atoms): 2.0 h on 16 vCPUs (AMD EPYC).", "Together these used 65 vCPU-hours."]}}